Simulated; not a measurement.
{"formula": "BaMnGa2Ge", "space_group": "P4/mmm", "property": "magnetic moments under pressure", "method": {"name": "r²SCAN, from cells of slightly less and more volume with the shape and atoms relaxed, at 0 K", "program": "dft", "known_error": "In our tests of r²SCAN on three strongly magnetic metals, the net moment's fall with pressure was within 12% of the measured one in two of them, but three times too small in YFe₂, and in 29 crystals whose d ln m/d ln V was 1 or more, another meta-GGA found no magnetic order in half, and typically differed by a factor of two in the rest."}, "notes": ["The remaining notes are on the crystal's structure and ground state.", "r²SCAN can give a metal moments that are too large, or that the real one lacks, and can choose the wrong order."], "structure": {"cell": {"a": 4.819, "c": 4.758}, "sites": [["Ba", "1a", 0, 0, 0], ["Mn", "1d", 0.5, 0.5, 0.5], ["Ga", "2e", 0, 0.5, 0.5], ["Ge", "1c", 0.5, 0.5, 0]], "relaxed_in": "r²SCAN", "starting_structure": "a calculated one from the Alexandria database"}, "values": {"log_moment_slope_with_log_volume": 1.75, "hydrostatic_bulk_modulus_GPa": 52.9}, "ground_state": {"method": "r²SCAN", "program": "dft", "energy_above_hull_meV_per_atom": 161, "magnetic_order": "antiferromagnetic"}, "notes_on_the_results": {"notes": ["With 2% less and more volume (steps of 0.02 in ln V), and the shape and atoms relaxed, in the same magnetic order, the pressure changes by +1.11 and −1.00 GPa, which is a bulk modulus of 52.9 GPa. Each 1% of volume changes a by 0.33% and c by 0.34%.", "The integral of the spin density's size, which is 0.67 μB per atom, changes by −3.55% when squeezed and by +3.46% when stretched, so d ln m/d ln V is 1.75."]}, "run_times": {"this_property": ["r²SCAN relaxation in a fixed cell, 5 runs (10 atoms, 432 k-points, spin-polarised, 1 step): 18 to 30 s each on 16 vCPUs (Intel Xeon), summing to 2.0 min."]}}